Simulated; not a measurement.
{"formula": "Ca2Zn2In", "space_group": "Immm", "property": "relaxed structure and formation energy", "method": {"name": "r²SCAN", "program": "dft", "known_error": "On alloys and other crystals with few anions or none in our tests, it missed measured formation enthalpies by 0.05 eV per atom and volumes by 1.5% on average. Its competing phases and elements may have used any of our builds. Put on one zero, their energies agreed within 0.13 meV per atom in nine of ten, but about one magnetic run in fifty ended in another state."}, "notes": ["A learned potential took the relaxation's first steps, and DFT finished it. No distortion of lower symmetry was looked for, except any that an order of spins or orbitals brings, so the crystal may be unstable against one.", "The hull is built from a list of measured and predicted phases of these elements, in the same method. Most of those were relaxed by a learned potential and then loosely by DFT, which in a few left the potential's cell as it was.", "The states at the Fermi level are averaged over about 0.1 eV.", "The formation energy is relative to fcc Ca, hcp Zn and tetragonal In.", "Our list of phases has no other structure of this formula, so none was compared."], "values": {"formation_energy_eV_per_atom": -0.399, "energy_above_hull_meV_per_atom": 26, "cohesive_energy_eV_per_atom": 2.3, "band_gap_eV": 0.0, "states_at_fermi_level_per_eV_per_atom": 0.44, "unenhanced_sommerfeld_coefficient_mJ_per_K2_per_mol_of_atoms": 1.04, "density_g_per_cm3": 4.48, "volume_Å3_per_atom": 24.17, "magnetic_order": "none", "dimensions_of_bonding": 3, "is_polar": false, "nearest_neighbours_Å": {"Zn–Zn": 2.5, "Zn–In": 2.77, "Ca–Zn": 3.21}, "neighbours": {"Ca": "6 Zn (4 at 3.21 and 2 at 3.22 Å), 4 In (2 at 3.40 and 2 at 3.61 Å) and 5 Ca (4 at 3.74 and 1 at 3.78 Å)", "Zn": "2 Zn at 2.50 and 3.16 Å, 2 In at 2.77 Å and 6 Ca (4 at 3.21 and 2 at 3.22 Å)", "In": "4 Zn at 2.77 Å and 8 Ca (4 at 3.40 and 4 at 3.61 Å) [icosahedron]"}, "lowest_mixture_of_other_formulas": [{"formula": "CaZn2", "space_group": "Imma", "share_of_atoms": 0.6, "formation_energy_eV_per_atom": -0.318, "structure_is_from": "the Materials Project"}, {"formula": "CaIn", "space_group": "I4/mmm", "share_of_atoms": 0.4, "formation_energy_eV_per_atom": -0.586, "structure_is_from": "the Materials Project"}], "energy_above_that_mixture_meV_per_atom": 26}, "structure": {"cell": {"a": 4.549, "b": 5.661, "c": 9.385}, "sites": [["Ca", "4i", 0, 0, 0.2985], ["Zn", "4g", 0, 0.2791, 0], ["In", "2b", 0, 0.5, 0.5]], "relaxed_in": "r²SCAN", "before_relaxation": {"source": "a calculated one from the Alexandria database", "space_group": "Immm", "cell": {"a": 4.61, "b": 5.75, "c": 9.333}, "sites": [["Ca", "4i", 0, 0, 0.2989], ["Zn", "4g", 0, 0.2797, 0], ["In", "2b", 0, 0.5, 0.5]]}}, "notes_on_the_results": {"notes": ["No lower state came from starting with parallel or opposed spins."]}, "run_times": {"relaxation_and_ground_state": ["The learned potential PET-MAD, first guess at the structure, which DFT may not use (5 atoms): 13 s on 4 vCPUs (AMD EPYC).", "r²SCAN single point, 9 runs: from 7 s (5 atoms, 784 k-points) to 28 s (10 atoms, 128 k-points, spin-polarised, light settings) on 4 vCPUs, summing to 2.4 min.", "r²SCAN single point, 2 runs (10 atoms, 128 k-points, spin-polarised, light settings): 13 to 14 s each on 16 vCPUs (Intel Xeon).", "r²SCAN relaxation (5 atoms, 320 k-points, 6 steps): 26 s on 4 vCPUs (Intel Xeon).", "r²SCAN relaxation (5 atoms, 784 k-points, 5 steps): 20 s on 16 vCPUs (Intel Xeon).", "r²SCAN single point with band energies (5 atoms, 432 k-points, bands at 322 k-points): 6 s on 16 vCPUs (AMD EPYC).", "Together these used 26 vCPU-minutes."]}}